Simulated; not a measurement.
{"formula": "Mg6AgSn", "space_group": "P4/mmm", "property": "relaxed structure and formation energy", "method": {"name": "r²SCAN", "program": "dft", "known_error": "On alloys and other crystals with few anions or none in our tests, it missed measured formation enthalpies by 0.05 eV per atom and volumes by 1.5% on average. Its competing phases and elements may have used any of our builds. Put on one zero, their energies agreed within 0.13 meV per atom in nine of ten, but about one magnetic run in fifty ended in another state."}, "notes": ["A learned potential took the relaxation's first steps, and DFT finished it. No distortion of lower symmetry was looked for, except any that an order of spins or orbitals brings, so the crystal may be unstable against one.", "The values with spin–orbit coupling rest on a further run, with no atom moved. All the others leave it out.", "The hull is built from a list of measured and predicted phases of these elements, in the same method. Most of those were relaxed by a learned potential and then loosely by DFT, which in a few left the potential's cell as it was.", "In our tests the cohesive energies of 22 transition metals missed by 0.4 eV per atom on average, and a compound carries its elements' errors in proportion.", "The states at the Fermi level are averaged over about 0.1 eV.", "A label such as Mg1 counts that element's sites, in the structure's order.", "The formation energy is relative to hcp Mg, fcc Ag and grey Sn.", "Our list of phases has no other structure of this formula, so none was compared.", "r²SCAN puts grey tin, the reference for Sn, about 0.1 eV per atom too far below white tin, the metal (against the real difference in Mehl et al., arXiv:2010.07168). So a metal's formation energy can be about 0.1 eV too high for each Sn atom, as our fit to measured intermetallics also finds, with a wide scatter. That changes its energy above the hull only where elemental Sn is a competing phase."], "structure": {"cell": {"a": 4.366, "c": 8.833}, "sites": [["Mg", "1a", 0, 0, 0], ["Mg", "1b", 0, 0, 0.5], ["Mg", "4i", 0, 0.5, 0.2394], ["Ag", "1c", 0.5, 0.5, 0], ["Sn", "1d", 0.5, 0.5, 0.5]], "relaxed_in": "r²SCAN", "before_relaxation": {"source": "a calculated one from the Alexandria database", "space_group": "P4/mmm", "cell": {"a": 4.458, "c": 8.666}, "sites": [["Mg", "1a", 0, 0, 0], ["Mg", "1b", 0, 0, 0.5], ["Mg", "4i", 0, 0.5, 0.2385], ["Ag", "1c", 0.5, 0.5, 0], ["Sn", "1d", 0.5, 0.5, 0.5]]}}, "values": {"formation_energy_eV_per_atom": -0.1, "energy_above_hull_meV_per_atom": 66, "cohesive_energy_eV_per_atom": 2.15, "band_gap_eV": 0.0, "states_at_fermi_level_per_eV_per_atom": 0.34, "unenhanced_sommerfeld_coefficient_mJ_per_K2_per_mol_of_atoms": 0.79, "density_g_per_cm3": 3.67, "volume_Å3_per_atom": 21.05, "magnetic_order": "none", "formation_energy_with_spin_orbit_eV_per_atom": -0.101, "band_gap_with_spin_orbit_eV": 0.0, "states_at_fermi_level_with_spin_orbit_per_eV_per_atom": 0.34, "dimensions_of_bonding": 3, "is_polar": false, "nearest_neighbours_Å": {"Mg–Ag": 3.04, "Mg–Mg": 3.04, "Mg–Sn": 3.09}, "neighbours": {"Mg1": "8 Mg at 3.04 Å and 4 Ag at 3.09 Å [cuboctahedron]", "Mg2": "4 Sn at 3.09 Å and 8 Mg at 3.17 Å", "Mg3": "8 Mg (2 at 3.04, 4 at 3.09 and 2 at 3.17 Å), 2 Ag at 3.04 Å and 2 Sn at 3.17 Å [cuboctahedron]", "Ag": "12 Mg (8 at 3.04 and 4 at 3.09 Å) [cuboctahedron]", "Sn": "12 Mg (4 at 3.09 and 8 at 3.17 Å) [cuboctahedron]"}, "lowest_mixture_of_other_formulas": [{"formula": "Mg26Ag7", "space_group": "Fm-3", "share_of_atoms": 0.589, "formation_energy_eV_per_atom": -0.117, "structure_is_from": "the Materials Project"}, {"formula": "Mg2Sn", "space_group": "Fm-3m", "share_of_atoms": 0.375, "formation_energy_eV_per_atom": -0.26, "structure_is_from": "the Materials Project"}, {"formula": "Mg", "share_of_atoms": 0.036}], "energy_above_that_mixture_meV_per_atom": 66}, "notes_on_the_results": {"notes": ["The relaxed crystal is itself among the listed phases, one from Alexandria.", "No moments survive from a start with parallel spins."]}, "run_times": {"relaxation_and_ground_state": ["The learned potential PET-MAD, first guess at the structure, which DFT may not use (8 atoms): 13 s on 4 vCPUs (AMD EPYC).", "r²SCAN single point, 4 runs (8 atoms): from 5 s (192 k-points, light settings) to 13 s (512 k-points) on 4 vCPUs, summing to 38 s.", "r²SCAN relaxation (8 atoms, 216 k-points, 4 steps): 12 s on 4 vCPUs (AMD EPYC).", "r²SCAN single point with band energies (8 atoms, 294 k-points, bands at 144 k-points): 7 s on 16 vCPUs (AMD EPYC).", "r²SCAN single point with density of states (8 atoms, 128 k-points, 1,024-point k-mesh for the density of states): 15 s on 4 vCPUs (AMD EPYC).", "r²SCAN+SOC single point with density of states (8 atoms, 128 k-points, 1,024-point k-mesh for the density of states): 14 s on 16 vCPUs (AMD EPYC).", "Together these used 11 vCPU-minutes."]}}